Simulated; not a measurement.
{"formula": "Si5H8Cl4", "space_group": "I-4", "property": "spin–orbit splittings at the band edges", "method": {"name": "r²SCAN with spin–orbit coupling", "program": "dft", "known_error": "In our tests on 11 semiconductors with no atom heavier than tellurium, r²SCAN's split-off energies were typically 5% under the measured ones (in Carrier and Wei, arXiv:cond-mat/0403409), while its gaps are usually too narrow, and its spin splittings have had only one test against measurement (Sakano et al., arXiv:1205.3005)."}, "notes": ["The bands, and so the gap, were made self-consistent with spin–orbit coupling, with no atom moved.", "Coordinates of k are in the reciprocal axes of the conventional cell.", "The remaining notes are on the crystal's structure and ground state.", "In a crystal of molecules, the gap in r²SCAN+rVV10 was typically 35 to 45% narrower than by G₀W₀ in our tests."], "values": {"r²SCAN_gap_without_the_coupling_eV": 4.05, "r²SCAN_gap_with_the_coupling_eV": 4.05, "valence_top_at": "zone-boundary point k = (0.5, 0.5, 0)", "conduction_bottom_at": "zone-boundary point k = (0.5, 0.5, 0)", "valence_spin_splitting_meV": 0, "valence_spin_splitting_coefficient_α_eV_Å": "under 0.05", "conduction_spin_splitting_meV": 0, "conduction_spin_splitting_coefficient_α_eV_Å": "under 0.05"}, "structure": {"cell": {"a": 9.075, "c": 6.914}, "sites": [["Si", "2a", 0, 0, 0], ["Si", "8g", 0.0681, 0.1945, 0.2051], ["H", "8g", 0.0094, 0.174, 0.4029], ["H", "8g", 0.0267, 0.3412, 0.1286], ["Cl", "8g", 0.193, 0.7033, 0.7636]], "relaxed_in": "r²SCAN+rVV10", "starting_structure": "a measured one from the Crystallography Open Database"}, "ground_state": {"method": "r²SCAN+rVV10", "program": "dft", "energy_above_hull_meV_per_atom": 32, "magnetic_order": "none"}, "notes_on_the_results": {"notes": ["Without the coupling, neither edge is a threefold level that lies clear of the other bands, so no split-off energy is given.", "Spins at the valence edge: the band's two branches lie within 1 meV of each other. Near the zone-boundary point k = (0.5, 0.5, 0) they have no splitting that is linear in k, or one with a coefficient under 0.05 eV Å. The fit gives about 0.013, which is too small to be resolved here.", "Spins at the conduction edge: the band's two branches lie within 1 meV of each other. Near the zone-boundary point k = (0.5, 0.5, 0) they have no splitting that is linear in k, or one with a coefficient under 0.05 eV Å."]}, "run_times": {"this_property": ["r²SCAN single point, 2 runs (17 atoms): 9 s (32 k-points) and 17 s (160 k-points) on 4 vCPUs (AMD EPYC).", "r²SCAN single point with band energies (17 atoms, 32 k-points, bands at 43 k-points): 8 s on 16 vCPUs (AMD EPYC).", "r²SCAN single point with band energies (17 atoms, 32 k-points, bands at 6 k-points): 10 s on 4 vCPUs (AMD EPYC).", "r²SCAN+SOC single point with band energies (17 atoms, 32 k-points, with a search for the band edges over many further k-points): 19 s on 16 vCPUs (AMD EPYC).", "Together these used 9.6 vCPU-minutes."]}}